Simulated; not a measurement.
{"film": "amorphous Ga–Zn oxide (Ga:Zn = 1:5)", "defect": "one added H", "method": "Plane-wave PAW DFT in VASP 6.6.1, with the potentials In_d, Ga_d_GW, Zn, O and H, at 450 eV, in a periodic amorphous cell of about 72 metal atoms, made self-consistent at the one k-point (¼, ¼, ¼). Each run begins with a rough one in PBEsol, which in a charged cell gives a BRMIX warning, as it starts from neutral atoms. Every run is a single point at a structure that r²SCAN relaxed in our DFT code, in a cell that a learned potential had quenched. A defect's structure is a minimum from a search about one site. It needn't be the lowest there, nor its charge the stable one. The cell has one defect for about 100 O, and a uniform background cancels any charge. Its O are matched to the perfect film's by the least movement, which also names any vacant site, and a distance from the defect is from the nearest of that site and its H. The O K edge is the absorption of X-rays by one O's 1s electron, in the dipole approximation, as the mean of three polarisations. The cell is made self-consistent, without spin, with a whole 1s electron or half of one taken from that O and from the cell, in the meta-GGA r²SCAN or LAK. With that density held, the empty levels are found at four special k-points. A line's energy is its level, plus the cost in total energy of the whole hole in the same functional, plus one constant for each method, which puts crystalline ZnO's highest peak at 537.6 eV, the median of seven published spectra, which span 1.1 eV. Lines are Gaussians, 1 eV wide at half height, and there are no vibrations or excitations of a second electron. Everything is for 528 to 548 eV. The edge is where the cross-section first reaches 0.25 Mb, the mean energy is weighted by it, and a peak is a maximum that stands out by 3% of the highest. An initial-state shift is the depth of r²SCAN's 1s level with no hole, less the mean in the perfect cell. For that, the levels of the half of the atoms that lie furthest from the defect are aligned with the perfect cell's. The O is the hydroxyl's, or at a vacancy the one within 4 Å whose level the vacancy changes most, up or down. It's compared with the O at the same site of the perfect film. A film's spectrum would be the mean over all its O. The initial-state shifts aren't corrected for the charged defect's periodic images or background. In, Ga and Zn count as bonded to O within 2.65, 2.35 and 2.5 Å, and to H within 2.45, 2.2 and 2.25, and H to O within 1.3.", "film's_making": "The film is modelled by 7 cubic, periodic and stoichiometric cells of 150 atoms, with no surface and no hydrogen of their own. A learned potential cooled each from a melt, at 30 K/ps from 1,900 to 700 K, at no pressure. Most compositions were cooled more slowly, but those like this one then tend to crystallise. 1 more of this film's cells was dropped for beginning to crystallise. r²SCAN relaxed the cells to zero pressure, though a cube keeps a shear stress of about 1 GPa, and aged them: it put a vacancy (neutral, and +2) or a proton at each O, or a hydride beside each metal atom, relaxed, undid that and relaxed again, and kept any form that was over 0.04 eV lower with no O–O or metal–metal bond. A wider search can still find lower ones. A sputtered or ALD film isn't made so, and its structure may differ.", "known_errors": "At three sites in r²SCAN with a whole hole, a 3×3×3 mesh in place of the four k-points changed the cross-section by 1% on average, and moved the edge and peaks by at most 0.1 eV, though a faint peak can come or go. No larger cell was tried, and no second code has repeated a spectrum.", "lab_check": "Six measured peaks of crystalline β-Ga₂O₃, In₂O₃ and Mg(OH)₂ were compared with our nearest ones. On the scale that we had fixed beforehand, from the highest peaks of ZnO and MgO, r²SCAN's with a whole hole were 1.0 eV off on average, or 30% of the peaks' spacing, which misses our bar of 15%. That matched different peaks of MgO, so after seeing the spectra we set the scale here on ZnO alone. On it the miss is 0.5 eV (15%) with a whole hole in either functional, which is no fresh test. Half a hole does as well on the oxides, but gives no separate first peak in the hydroxide. The heights weren't checked, and we found no measured spectrum of a film like these or of a defect.", "series": "O K edges: added H atoms in amorphous Ga–Zn oxide (Ga:Zn = 1:5)", "cell": {"name": "cell 1, site 76", "atoms_with_no_defect": "Ga12 Zn60 O78", "side_Å": 12.43, "film's_density_g/cm³": 5.27}, "charge": "+1", "hydrogen_is": "a hydroxyl", "atoms_within_4_Å_of_the_defect_or_described_below,_by_their_numbers_in_this_cell,_xyz_in_Å": "H 150: 0.00 0.00 0.00; O 145: 0.88 -0.37 0.30; O 76: -1.55 0.46 -0.55; Zn 47: 0.15 -2.19 0.96; Zn 56: 2.21 0.06 -1.04; Zn 55: 1.56 0.70 1.91; O 124: -1.40 -1.42 1.88; Zn 30: -1.20 2.21 -1.15; Zn 66: -2.65 -0.10 0.92; O 147: -0.06 1.75 2.25; Zn 21: 0.06 -1.80 -2.52; O 123: 0.40 -2.99 -0.90; Zn 61: -1.01 0.11 3.08; O 133: 1.74 -0.68 -2.84; Zn 45: -2.89 0.14 -1.92; O 132: -1.73 -1.26 -2.85; O 84: 2.69 1.80 -1.58; Ga 11: -1.62 2.67 1.83; O 119: 1.09 -0.31 3.50; O 104: 0.00 3.04 -2.30; O 74: -2.05 3.27 0.19; O 88: -2.79 1.34 2.31; O 140: 3.22 1.53 1.66", "about_this_form": ["The film doesn't go back once this defect is undone, so its changes include a lasting rearrangement."], "O": "atom 145", "is": "a hydroxyl's O", "neighbours_(and_how_many_O_each_metal_has)": "Zn at 1.94 Å (4 O), Zn at 2.05 Å (4 O), Zn at 2.07 Å (4 O); H at 1.003 Å", "from_the_defect_Å": 1.0, "in_the_perfect_film": "Zn at 1.89 Å (4 O), Zn at 1.97 Å (4 O), Zn at 2.01 Å (4 O), Zn at 2.06 Å (5 O)", "moved_from_there_Å": 0.26, "initial-state_shift_in_r²SCAN_eV": 1.07, "of_which_the_change_from_the_perfect_film_eV": 1.1, "absorption_in_the_perfect_film": {"cross-section_in_Mb_at_every_0.5_eV_from_528_eV": {"r²SCAN, whole hole": "0.00 0.00 0.00 0.00 0.00 0.01 0.04 0.11 0.24 0.43 0.66 0.89 0.97 0.87 0.85 0.98 1.06 0.96 0.85 0.79 0.68 0.60 0.53 0.50 0.51 0.50 0.48 0.44 0.39 0.39 0.39 0.38 0.37 0.38 0.39 0.39 0.42 0.43 0.41 0.37 0.35", "r²SCAN, half a hole": "0.00 0.00 0.00 0.00 0.01 0.03 0.08 0.17 0.27 0.41 0.60 0.77 0.82 0.81 0.92 1.05 1.07 1.11 1.20 1.09 0.89 0.76 0.71 0.71 0.67 0.63 0.58 0.52 0.49 0.49 0.48 0.46 0.45 0.45 0.45 0.49 0.51 0.48 0.44 0.41 0.41", "LAK, whole hole": "0.00 0.00 0.00 0.00 0.00 0.02 0.05 0.13 0.27 0.46 0.69 0.90 0.92 0.81 0.83 0.98 1.02 0.92 0.81 0.76 0.66 0.58 0.51 0.48 0.49 0.48 0.46 0.42 0.38 0.37 0.37 0.37 0.36 0.37 0.37 0.38 0.42 0.42 0.40 0.35 0.35"}, "peaks_in_eV_(and_Mb)": {"r²SCAN, whole hole": "533.9 (0.97), 535.9 (1.06), 546.3 (0.43)", "r²SCAN, half a hole": "537.0 (1.20), 545.9 (0.51)", "LAK, whole hole": "533.7 (0.94), 535.9 (1.03), 546.3 (0.42)"}, "edge_eV": {"r²SCAN, whole hole": 532.03, "r²SCAN, half a hole": 531.89, "LAK, whole hole": 531.93}, "mean_energy_eV": {"r²SCAN, whole hole": 538.63, "r²SCAN, half a hole": 538.88, "LAK, whole hole": 538.56}}, "absorption_with_the_defect": {"cross-section_in_Mb_at_every_0.5_eV_from_528_eV": {"r²SCAN, whole hole": "0.00 0.00 0.00 0.00 0.00 0.00 0.00 0.00 0.00 0.02 0.06 0.15 0.30 0.48 0.66 0.77 0.80 0.82 0.94 1.13 1.26 1.39 1.61 1.60 1.25 0.90 0.67 0.56 0.49 0.40 0.34 0.31 0.30 0.29 0.29 0.31 0.33 0.34 0.33 0.34 0.36", "r²SCAN, half a hole": "0.00 0.00 0.00 0.00 0.00 0.00 0.00 0.00 0.01 0.04 0.09 0.18 0.28 0.41 0.53 0.61 0.64 0.67 0.75 0.89 1.02 1.14 1.18 1.25 1.36 1.52 1.57 1.35 0.97 0.66 0.53 0.49 0.44 0.41 0.40 0.40 0.41 0.39 0.40 0.43 0.43", "LAK, whole hole": "0.00 0.00 0.00 0.00 0.00 0.00 0.00 0.00 0.00 0.02 0.06 0.15 0.30 0.48 0.65 0.76 0.78 0.81 0.93 1.12 1.26 1.39 1.60 1.57 1.20 0.85 0.63 0.53 0.48 0.40 0.33 0.30 0.29 0.29 0.29 0.30 0.32 0.33 0.32 0.34 0.36"}, "peaks_in_eV_(and_Mb)": {"r²SCAN, whole hole": "539.2 (1.66)", "r²SCAN, half a hole": "540.8 (1.59)", "LAK, whole hole": "539.2 (1.64)"}, "edge_eV": {"r²SCAN, whole hole": 533.85, "r²SCAN, half a hole": 533.87, "LAK, whole hole": 533.85}, "mean_energy_eV": {"r²SCAN, whole hole": 539.53, "r²SCAN, half a hole": 540.25, "LAK, whole hole": 539.51}}, "change_from_the_perfect_film_eV": {"edge": {"r²SCAN, whole hole": 1.82, "r²SCAN, half a hole": 1.98, "LAK, whole hole": 1.92}, "mean energy": {"r²SCAN, whole hole": 0.91, "r²SCAN, half a hole": 1.37, "LAK, whole hole": 0.96}}, "run_times": ["r²SCAN ground state, with core levels and field gradients, in VASP, 2 runs (150 to 151 atoms): 291 to 319 s each on 16 vCPUs (Intel Xeon).", "r²SCAN single point with a core hole, and its absorption at that density, in VASP, 2 runs (150 to 151 atoms): 1,554 to 1,750 s each on 16 vCPUs (AMD EPYC).", "r²SCAN single point with half a core hole, and its absorption at that density, in VASP, 2 runs (150 to 151 atoms): 1,379 to 1,720 s each on 16 vCPUs (AMD EPYC).", "LAK single point with a core hole, and its absorption at that density, in VASP, 2 runs (150 to 151 atoms): 1,726 to 3,152 s each on 16 vCPUs (AMD EPYC, Intel Xeon).", "LAK ground state, with core levels and field gradients, in VASP, 2 runs (150 to 151 atoms): 462 to 472 s each on 16 vCPUs (AMD EPYC)."]}